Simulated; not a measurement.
{"formula": "BaSrZrO4", "space_group": "I4mm", "property": "elastic stiffness", "method": {"name": "r²SCAN, from the stresses under small strains with the atoms relaxed, at 0 K", "program": "dft", "known_error": "In our tests of r²SCAN on semiconductors and insulators without moments, the bulk modulus was typically 6% from the measured one (167 crystals), and the shear modulus 4%, mostly too high (57)."}, "notes": ["The remaining notes are on the crystal's structure and ground state.", "The gap in r²SCAN is typically 20 to 30% too narrow, by our tests."], "caution": "Some of these results are doubtful; see the notes after them.", "values": {"bulk_modulus_GPa": null, "shear_modulus_GPa": null, "young_modulus_GPa": null, "poisson_ratio": null, "elastically_stable": null, "elastic_constants_GPa": null, "density_g_per_cm3": 5.56}, "structure": {"cell": {"a": 4.159, "c": 13.121}, "sites": [["Ba", "2a", 0, 0, 0], ["Sr", "2a", 0, 0, 0.2942], ["Zr", "2a", 0, 0, 0.6505], ["O", "2a", 0, 0, 0.4868], ["O", "2a", 0, 0, 0.8095], ["O", "4b", 0, 0.5, 0.1544]], "relaxed_in": "r²SCAN", "starting_structure": "a calculated one from the Alexandria database"}, "ground_state": {"method": "r²SCAN", "program": "dft", "energy_above_hull_meV_per_atom": 48, "magnetic_order": "none"}, "notes_on_the_results": {"notes": ["Two cells with opposite strains lie on average 0.14 meV per atom lower than they would if their stress were linear in the strain, so the stresses give no reliable elastic constants. That happens where the structure is a shallow saddle at 0 K, so that a small strain of either sign tips its atoms off their places.", "A linear fit to the stresses all the same gives, in GPa, C₁₁ = 241, C₁₂ = 48.7, C₁₃ = 72.4, C₃₃ = 214, C₄₄ = 26.0, C₆₆ = 60.5 (atoms relaxed under strains of about 1%, x along a and y in the plane of a and b). Hill's mean of those gives a bulk modulus of 120 GPa and a shear modulus of 49.2 GPa. These numbers may be far off, and don't count as results."]}, "run_times": {"this_property": ["r²SCAN relaxation in a fixed cell for the elastic constants, 5 runs (7 atoms, 147 k-points): from 12 s (4 steps) to 38 s (7 steps) on 4 vCPUs (AMD EPYC), summing to 1.9 min."]}}